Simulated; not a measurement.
{"formula": "InPO4", "space_group": "Cmcm", "property": "point defect", "of": {"defect": "interstitial In"}, "method": {"name": "r²SCAN supercell at one k-point, searched from several starting structures in PBEsol, relaxed in VASP, given its energies by single points in our DFT code, corrected for its size, and set against HSE06's band edges", "program": "VASP 6.6.1 for the supercells' structures, with our DFT code for their energies, our DFT code for the band edges and the permittivity, and pydefect 0.10.1 for the correction", "known_error": "This sort of defect wasn't checked systematically, but donors' levels deeper than 0.1 eV were 0.4 eV from measured ones on average, and anion vacancies' 0.6 eV; formation energies were 0.5 eV off for Schottky and Frenkel pairs, nearly all in halides, and a like calculation of neutral oxygen vacancies was 0.8 eV off. All those tests but the oxygen vacancies' had VASP's energies for the supercells, and not our DFT code's. The cells weren't relaxed again in our DFT code, which would usually change the energies only slightly. A capture's relaxation and emission peak are more sensitive to that."}, "notes": ["Charges from +3 to +1 were calculated, in a supercell of 96 atoms whose images lie 10.7 Å apart. There, at one mean-value k-point, away from Γ, VASP relaxed eight defect structures with PBEsol, and then, with r²SCAN, the best at each charge that the defect held. A relaxation stops, often at its first step in the second functional, once it is predicted to gain under 4 meV more in the first or 8 meV in the second, and that gain is counted. One that runs out of steps may have up to 50 meV left. The size correction (after Kumagai and Oba) uses a static permittivity of 6.1 to 11.8 by axis.", "The remaining notes are on the crystal's structure and ground state.", "The gap in r²SCAN is typically 20 to 30% too narrow, by our tests."], "caution": "Some of these results are doubtful; see the notes after them.", "values": {"host_band_gap_eV": 4.46, "stable_charges": [3, 1], "further_charges_may_be_stable": true, "transition_levels": [{"charges": "+3/+1", "above_valence_band_eV": 3.1, "below_conduction_band_eV": 1.36}], "formation_energy_with_fermi_level_at_valence_band_top_eV": {"+3": -6.11, "+2": -3.0, "+1": 0.08}, "formation_energy_with_fermi_level_in_mid_gap_eV": 0.58, "growth_for_these_energies": {"favours_the_defect": "most", "chemical_potentials_from_elements_at_0_K_eV": {"In": -0.14}, "in_equilibrium_with": ["solid In₃(PO₄)₂ from the Materials Project"]}, "opposite_growth": {"chemical_potentials_from_elements_at_0_K_eV": {"In": -3.88}, "in_equilibrium_with": ["O₂ gas at 1000 K and 1 bar", "solid InP₃O₉ from the Materials Project"], "adds_to_formation_energy_eV": 3.74}, "capture_of_a_carrier": {"charge_before": 1, "captures": "hole", "zero_phonon_line_eV": 3.09, "relaxation_energy_eV": 1.26, "mean_phonon_energy_meV": 62, "huang_rhys_factor": 20.3, "classical_barrier_to_nonradiative_capture_eV": 0.66, "emission_peak_if_radiative_eV": 1.83, "emission_width_at_300_K_eV": 0.72}}, "structure": {"cell": {"a": 5.334, "b": 8.029, "c": 6.813}, "sites": [["In", "4a", 0, 0, 0], ["P", "4c", 0, 0.3528, 0.25], ["O", "8f", 0, 0.2537, 0.0609], ["O", "8g", 0.239, 0.4666, 0.25]], "relaxed_in": "r²SCAN", "starting_structure": "a measured one from the Crystallography Open Database"}, "ground_state": {"method": "r²SCAN", "program": "our DFT code", "energy_above_hull_meV_per_atom": 0, "magnetic_order": "none"}, "notes_on_the_results": {"notes": ["Aligned by the mean electrostatic potential, HSE06's valence-band top lies 0.84 eV below r²SCAN's, and its conduction-band bottom 0.30 eV above r²SCAN's, whose gap is 3.32 eV with the supercell's settings. Unless it is said below, a deep level stays put while those edges move, so its depth changes by that edge's shift.", "The formation energies and levels are from single points in our DFT code with r²SCAN, at the same k-point, on the structures that VASP relaxed: the perfect cell's and the defect's at charges of +3, +2 and +1. The elements' energies are our DFT code's too, as the chemical potentials are. The structures, the spins, the orbitals that decide which states count, the band masses and the relaxation that follows a capture are VASP's. So are r²SCAN's own gap and band edges above, and the energy by which the perfect crystal traps a carrier, which therefore compares only roughly with the energies here.", "The level (+3/+1) takes more than one electron at once, but there the charge +2 lies 0.01 eV higher, so near that a negative U isn't shown.", "At a charge of +3, it has 6 O at 2.10 to 2.35 Å. At a charge of +1, it has 6 O at 2.37 to 2.81 Å.", "From its element at 0 K, whatever else that would form, it costs 0.14 eV less.", "At a charge of +1 the defect can capture a hole from the valence-band top, which frees 3.09 eV. The atoms then move, by 2.7 amu^½ Å in mass-weighted distance, and give 1.26 eV to phonons, so the emission peaks at 1.83 eV. Of that relaxation, 0.43 eV is the correction for the cell's size, mostly for the ions' polarisation beyond it. The motion and its forces are only those within the cell. By the forces that set off that motion, the phonons' mean energy is 62 meV, and so the Huang–Rhys factor is 20. That makes the band 0.66 eV wide at half its height in the cold, and 0.72 eV at 300 K. The two states' parabolas cross 0.66 eV up, which is the classical barrier to capture without light. Any error in HSE06's gap passes into these energies. This capture is at the level (+2/+1), 3.09 eV above the valence-band top and 1.37 eV below the conduction-band bottom. That isn't among the levels above, since the state at a charge of +2 misses being stable by 0.01 eV where it comes nearest. In that state, with one unpaired electron and 52% of the atoms' spin on one In, it has 6 O at 2.27 to 2.61 Å. Stiff modes rule the phonons' mean energy, so the Huang–Rhys factor is a lower bound. The hole is taken from its band's edge, though by this method it first traps itself in this crystal, by 0.65 eV, which would lower the zero-phonon line by as much. In our tests in GaN, this method's emission peaks were 0.15 to 0.9 eV too low.", "No run was made at a negative charge, since the search stops where PBEsol shows no level of the defect's own for more electrons, so such a state isn't ruled out. No search was made for a distortion that traps its electron on the host's atoms, and one so light is taken to stay free.", "No charge more negative than +1 was calculated. The defect may rearrange again to take more carriers, so which of those are stable isn't known.", "These numbers aren't settled, and are only for information. With the Fermi level at the valence-band top, the formation energy came out at 4.47 eV at a charge of 0. Counted from the valence-band top, the runs put the level (+1/0) at 4.38 eV.", "O₂ is taken as no richer than at 1000 K and 1 bar, and all else is at 0 K. With the Fermi level less than 2.04 eV above the valence-band top its energy is below zero, so it would form until it had pushed the Fermi level back.", "The size correction reaches 2.6 eV, so the energy at a charge of +3 is less sure. Each charge's spin was chosen at a k-point that splits degenerate levels, and in PBEsol unless another came close there, so a higher one may be the true one. Only its likeliest places were calculated, so a lower one may have been missed. Only the nearest neighbours are listed, so longer bonds may be left out. HSE06 often makes so wide a gap too narrow, by a few tenths of an eV or, in the widest, by over 2 eV, so levels may lie further from one edge or both than is given, and one just inside the true gap may be missed. The edges' error also passes into the formation energies of charged states, and of those with a shallow or localised carrier."]}, "run_times": {"this_property": ["Our DFT code, r²SCAN single point, 5 runs: from 4 s (12 atoms, 60 k-points) to 50 s (97 atoms, 1 k-point, spin-polarised, charged cell) on 4 vCPUs, summing to 2.4 min.", "Our DFT code, HSE06 single point with band energies (12 atoms, 48 k-points, bands at 1 k-point): 19 s on 16 vCPUs (AMD EPYC).", "Our DFT code, r²SCAN single point with band energies (12 atoms, 180 k-points, bands at 4 k-points): 6 s on 4 vCPUs (AMD EPYC).", "Our DFT code, r²SCAN DFPT Γ-point phonons, permittivity and Born charges with their ground state (12 atoms, 60 k-points, further k-points of its own for the field's response): 15 s on 16 vCPUs (AMD EPYC).", "pydefect, finite-size charge corrections, 13 runs: 2 to 3 s each on 4 vCPUs (AMD EPYC), summing to 33 s.", "Its runs, timed or not, include those on the perfect crystal, and any on an element, but not those behind its hull of competing phases."]}}